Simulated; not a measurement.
{"formula": "CaIrGa4", "space_group": "Pmma", "property": "Mössbauer parameters", "of": {"nucleus": "193Ir"}, "method": {"name": "r²SCAN", "program": "dft", "known_error": "These runs use's own PAW data, which differ from the ground state's."}, "notes": ["Spin–orbit coupling is left out, which can move the gradients at and beside Ir. In our tests it moved some heavy elements' by next to nothing, and Bi's in Bi₂Se₃ by over half.", "Where the asymmetry is near 1, the signs and Vzz's axis say little."], "structure": {"cell": {"a": 7.877, "b": 4.002, "c": 6.952}, "sites": [["Ca", "2e", 0.25, 0, 0.382], ["Ir", "2e", 0.25, 0, 0.808], ["Ga", "2a", 0, 0, 0], ["Ga", "2f", 0.25, 0.5, 0.0594], ["Ga", "4j", 0.0631, 0.5, 0.6856]], "relaxed_in": "r²SCAN", "starting_structure": "a calculated one from the Alexandria database"}, "values": {"sites": {"Ir": {"isomer_shift_mm_per_s": 0.23, "quadrupole_splitting_mm_per_s": 0.26, "Vzz_1e21_V_per_m2": 1.52, "asymmetry": 0.85, "Vzz_axis": "along b"}}}, "ground_state": {"method": "r²SCAN", "program": "dft", "energy_above_hull_meV_per_atom": 42, "magnetic_order": "none"}, "notes_on_the_results": {"notes": ["The parameters are for atoms at rest. Velocities are for the γ ray of 73 keV. The splitting has the sign of eQVzz, for the ground level's tabulated quadrupole moment Q of +751 mb (Stone, IAEA, INDC(NDS)-0833, 2021).", "At Ir, a coarser mesh of k-points changes the quadrupole splitting by 0.05 mm/s.", "By Löwdin's projections in the DFT code, Ir's d orbitals hold 8.10 electrons, and dxy + dx²−y² − (dxz + dyz)/2 − dz² is −0.02, with z along the axis of Vzz. These counts move charge from anions to cations, so they compare only between sites with like neighbours, and to about 0.03 electron. A positive imbalance makes Vzz more positive, but uneven p orbitals, which aren't counted, often outweigh it.", "The isomer shift is against Ir metal, from the density at the nucleus by a straight line that is fitted to the measured shifts of 7 sites. So few sites make the known error itself unsure, and five of them are complex ions, which we calculated in salts of our own choice."]}, "run_times": {"this_property": ["r²SCAN single point with electric field gradients (12 atoms, 840 k-points): 2.4 min on 4 vCPUs (Intel Xeon).", "r²SCAN single point with electric field gradients on a coarser k-mesh as a check (12 atoms, 400 k-points): 34 s on 4 vCPUs (Intel Xeon).", "r²SCAN single point (12 atoms, 400 k-points): 44 s on 4 vCPUs (AMD EPYC).", "Together these used 15 vCPU-minutes."]}}